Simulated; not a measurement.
{"material": "amorphous Ti₅₃Ga₃₀Si₁₇ oxide", "family": "optical oxide films and glasses", "design": {"base": "Ti", "second": "Si", "second_percent": 17, "third": "Ga", "third_percent": 30, "fourth": null, "fourth_percent": 0}, "nominal_atomic_percent": {"Ga": 10.53, "O": 64.91, "Si": 5.96, "Ti": 18.6}, "method": "One cell of this glass, which learned potentials quenched from the melt and DFT then relaxed. One cell's values scatter about the glass's. Springs kept the hot anions from pairing. So fast a quench leaves more disorder than a real glass has, and the composition may really crystallise or unmix. VASP then calculated the cells in r²SCAN+rVV10 at one k-point, without spin. A learned potential proposes how the ions follow a strain or a field, and directions in which it slides are pinned. That can leave one cell's modulus a fifth too high. The moduli are Voigt's averages, an upper bound. Neighbours are counted within 1.32 times the cation's usual distance to its three nearest anions, and their means are over the cations. The mean bond length averages each kind of bond's median. The formation energy is from the elements' crystals and molecules, with no correction. The electrons' responses are plain r²SCAN's. The spectrum is of independent electrons on a finer mesh, with the empty bands raised by HSE06's shift. Tauc's line is fitted where α is 30,000 to 200,000 per cm, and no gap is given where it ends well below the cells' lowest transitions. The index is at 633 nm, from ε∞ in a finite field, with that spectrum's dispersion.", "check_against_measurements": {"summary": "Against measurements on dense films and bulk glasses of oxides and oxynitrides, this method's mean error, and its root-mean-square error in a change, were: density 1% low and 5% (45 cases); Young's modulus 18% low and 21% (29 cases); index 1% high and 3% (34 cases); dielectric constant κ 3% low and 37% (76 cases); Tauc gap 13% low and 23% (31 cases, and 1 with no value). Over amorphous materials of all sorts, they were 1% high and 2% for 50 bond lengths, and 1% high and 13% for 53 coordination numbers. No formation energy or thermal conductivity was compared.", "properties": {"density": {"bar": "met", "least_change_taken_as_resolved": "12%"}, "Young's modulus": {"bar": "missed, with an error in a change of 21% (23% among films), against a bar of 11% and 64% for predicting no change", "least_change_taken_as_resolved": "26%"}, "refractive index": {"bar": "missed, with an error in a change of 4.1% among films, against a bar of 3.5% and 19% for predicting no change", "least_change_taken_as_resolved": "7%"}, "dielectric constant κ": {"bar": "missed, with an error in a change of 37% (45% among films), against a bar of 15% and 90% for predicting no change", "least_change_taken_as_resolved": "57%"}, "Tauc gap": {"bar": "missed, with an error in a change of 23%, against a bar of 9% and 39% for predicting no change", "least_change_taken_as_resolved": "26%"}, "mean bond length": {"bar": "missed, with an error in a change of 2.7% among films, against a bar of 2% and 22% for predicting no change", "least_change_taken_as_resolved": "4%"}, "mean coordination number": {"bar": "missed, with an error in a change of 13% (15% among films), against a bar of 10% and 69% for predicting no change", "least_change_taken_as_resolved": "17%"}}}, "atoms_in_the_cell": {"Ga": 10, "O": 63, "Si": 6, "Ti": 18}, "density_g_per_cm3": 3.75, "youngs_modulus_gpa": 84.473, "mean_coordination": 4.824, "mean_bond_length_angstrom": 1.861, "formation_energy_ev_per_atom": -2.861, "static_dielectric_constant": 16.46, "refractive_index": 2.026, "tauc_gap_ev": 4.113, "bulk_modulus_gpa": 77.527, "shear_modulus_gpa": 32.036, "electronic_dielectric_constant": 3.929, "hse06_gap_between_levels_at_gamma_ev": 4.434, "failures": [], "structure_from_the_learned_potential": {"cubic_cell_side_angstrom": 10.706, "positions_angstrom": {"Ga": [[4.969, 9.185, 8.755], [6.682, 0.769, 9.081], [5.212, 6.535, 2.776], [3.628, 4.564, 10.229], [8.466, 7.095, 5.506], [6.588, 3.787, 10.29], [1.082, 0.483, 0.376], [10.043, 9.413, 3.047], [0.958, 0.527, 5.455], [7.536, 10.185, 6.266]], "O": [[7.532, 6.094, 6.802], [6.268, 10.36, 7.611], [2.376, 6.267, 5.189], [5.069, 9.973, 5.115], [5.104, 4.299, 0.65], [3.214, 3.05, 9.397], [4.774, 7.186, 0.916], [2.268, 8.084, 1.276], [10.094, 7.383, 6.24], [6.893, 5.524, 9.704], [0.935, 10.329, 7.858], [6.547, 3.407, 2.86], [0.952, 4.027, 5.027], [1.411, 4.811, 7.571], [8.413, 1.335, 8.855], [5.224, 10.609, 9.913], [9.96, 0.166, 4.211], [6.381, 4.134, 7.572], [5.785, 2.426, 9.326], [9.358, 4.75, 2.022], [7.488, 0.874, 5.1], [7.617, 0.304, 0.408], [0.017, 7.822, 3.685], [9.16, 10.178, 7.077], [2.607, 5.918, 0.001], [10.532, 1.057, 9.91], [6.879, 6.098, 1.866], [9.737, 1.357, 1.795], [3.955, 1.415, 8.005], [4.756, 6.957, 6.686], [8.145, 3.155, 0.219], [7.406, 8.45, 0.345], [3.648, 9.619, 7.512], [1.303, 5.424, 2.803], [5.82, 9.891, 1.984], [8.319, 9.428, 2.571], [7.256, 3.942, 5.162], [4.382, 1.919, 1.033], [8.905, 5.94, 4.108], [6.166, 6.517, 4.409], [9.199, 4.086, 6.972], [9.105, 2.83, 3.861], [6.013, 7.674, 8.97], [0.91, 1.732, 3.751], [4.483, 8.18, 3.544], [5.23, 1.416, 3.492], [3.64, 4.167, 6.334], [10.38, 7.195, 1.14], [7.288, 8.523, 5.507], [3.485, 8.221, 9.61], [4.287, 5.247, 8.521], [5.333, 2.098, 6.161], [1.68, 1.905, 1.299], [3.088, 2.95, 3.271], [0.129, 1.801, 6.661], [0.802, 8.517, 9.823], [0.333, 9.742, 1.412], [2.742, 0.966, 5.627], [2.947, 0.19, 2.899], [1.912, 7.528, 7.318], [2.561, 0.079, 10.079], [4.124, 5.055, 3.04], [1.287, 9.441, 5.307]], "Si": [[7.31, 9.709, 1.371], [3.286, 7.353, 0.257], [0.755, 8.301, 0.696], [9.988, 1.601, 3.358], [7.672, 4.452, 6.625], [2.243, 1.653, 2.768]], "Ti": [[8.92, 1.586, 0.11], [4.788, 3.175, 2.27], [0.968, 7.748, 5.552], [6.579, 6.863, 0.279], [5.904, 6.16, 7.979], [10.079, 0.634, 8.003], [6.456, 2.189, 4.658], [5.44, 7.916, 5.174], [4.633, 10.25, 3.293], [4.587, 3.16, 7.64], [3.89, 1.322, 10.028], [10.344, 6.175, 2.658], [2.908, 5.736, 7.015], [8.147, 4.389, 3.275], [2.443, 4.79, 3.987], [0.282, 3.74, 6.597], [4.166, 0.415, 6.443], [1.993, 9.001, 8.45]]}}, "structure_relaxed_by_dft": {"cubic_cell_side_angstrom": 10.659, "positions_angstrom": {"Ga": [[4.928, 9.143, 8.712], [6.642, 0.767, 9.093], [5.206, 6.502, 2.755], [3.582, 4.543, 10.189], [8.45, 7.074, 5.468], [6.563, 3.78, 10.244], [1.099, 0.398, 0.344], [10.021, 9.401, 3.089], [0.971, 0.339, 5.707], [7.476, 10.154, 6.243]], "O": [[7.502, 6.086, 6.779], [6.219, 10.331, 7.596], [2.413, 6.224, 5.175], [5.063, 9.937, 5.083], [5.073, 4.303, 0.649], [3.177, 3.039, 9.32], [4.765, 7.16, 0.906], [2.24, 8.08, 1.242], [10.079, 7.376, 6.201], [6.897, 5.508, 9.655], [0.931, 10.303, 7.615], [6.548, 3.355, 2.831], [0.944, 4.031, 5.039], [1.394, 4.808, 7.587], [8.353, 1.419, 8.79], [5.161, 10.556, 9.894], [10.024, 0.168, 4.313], [6.328, 4.131, 7.553], [5.735, 2.417, 9.304], [9.363, 4.668, 2.018], [7.495, 0.882, 5.068], [7.579, 0.31, 0.362], [0.014, 7.768, 3.637], [9.079, 10.118, 7.114], [2.561, 5.891, 0.037], [10.453, 0.98, 9.874], [6.876, 6.055, 1.854], [9.629, 1.322, 1.872], [3.935, 1.394, 7.967], [4.761, 6.955, 6.669], [8.117, 3.151, 0.243], [7.45, 8.414, 0.382], [3.617, 9.57, 7.442], [1.331, 5.397, 2.804], [5.784, 9.856, 1.947], [8.285, 9.491, 2.613], [7.173, 3.942, 5.137], [4.368, 1.902, 1.009], [8.896, 5.898, 4.083], [6.171, 6.504, 4.388], [9.134, 4.069, 6.957], [9.071, 2.832, 3.926], [6.01, 7.662, 8.967], [0.907, 1.836, 3.649], [4.45, 8.147, 3.522], [5.192, 1.402, 3.479], [3.607, 4.134, 6.32], [10.324, 7.114, 1.088], [7.263, 8.496, 5.475], [3.448, 8.154, 9.532], [4.249, 5.262, 8.5], [5.312, 2.083, 6.132], [1.702, 1.872, 1.19], [3.083, 2.927, 3.203], [0.083, 1.83, 6.682], [0.754, 8.555, 9.753], [0.294, 9.684, 1.412], [2.706, 0.97, 5.587], [2.91, 0.176, 2.828], [1.915, 7.485, 7.289], [2.516, 0.022, 9.908], [4.141, 5.016, 3.062], [1.452, 9.299, 5.161]], "Si": [[7.293, 9.689, 1.379], [3.27, 7.322, 0.253], [0.716, 8.256, 0.671], [9.971, 1.606, 3.431], [7.616, 4.441, 6.598], [2.207, 1.645, 2.701]], "Ti": [[8.907, 1.593, 0.184], [4.78, 3.158, 2.249], [1.007, 7.65, 5.454], [6.588, 6.846, 0.272], [5.894, 6.16, 7.959], [9.928, 0.694, 8.003], [6.422, 2.175, 4.632], [5.415, 7.897, 5.146], [4.587, 10.195, 3.257], [4.543, 3.158, 7.598], [3.837, 1.313, 9.973], [10.315, 6.116, 2.624], [2.867, 5.74, 7.044], [8.127, 4.349, 3.267], [2.455, 4.732, 3.991], [0.267, 3.731, 6.599], [4.147, 0.422, 6.395], [1.962, 9.002, 8.381]]}}, "run_times": ["melt and quench on the learned potential PET-MAD-S 1.6, 6 runs (97 to 102 atoms): 7,853 to 9,156 s each on 4 vCPUs (AMD EPYC).", "r²SCAN+rVV10 relaxation in VASP, 6 runs (97 to 102 atoms): 1,297 to 14,133 s each on 16 vCPUs (AMD EPYC, Intel Xeon).", "r²SCAN response to a field in VASP, 4 runs (97 atoms): 868 to 3,243 s each on 16 vCPUs (AMD EPYC, Intel Xeon).", "r²SCAN+rVV10 force constants in VASP, 4 runs (97 atoms): 942 to 3,166 s each on 16 vCPUs (AMD EPYC, Intel Xeon).", "r²SCAN+rVV10 elastic constants in VASP, 6 runs (97 to 102 atoms): 1,607 to 4,580 s each on 16 vCPUs (AMD EPYC, Intel Xeon).", "HSE06 levels in VASP, 4 runs (97 atoms): 198 to 280 s each on 16 vCPUs (AMD EPYC, Intel Xeon).", "r²SCAN optical spectrum in VASP, 4 runs (97 atoms): 599 to 902 s each on 16 vCPUs (AMD EPYC)."]}